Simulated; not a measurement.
{"formula": "Sr2Cu(OH)6", "space_group": "P2_1/c", "property": "band gap and magnetic moments under pressure", "method": {"name": "r²SCAN, from cells of slightly less and more volume with the shape and atoms relaxed, at 0 K", "program": "dft", "known_error": "In our tests of r²SCAN on nine mostly stiff crystals without moments, the gap's dE/d ln V was on average 1.0 eV from the measured one and its dE/dP 7 meV per GPa, though a soft crystal's error per GPa can be many times that, and those tests say nothing of a magnet's slopes."}, "notes": ["The remaining notes are on the crystal's structure and ground state.", "r²SCAN can choose the wrong magnetic order, or give one to a crystal that really has none."], "caution": "Some of these results are doubtful; see the notes after them.", "values": {"gap_slope_with_pressure_meV_per_GPa": -0.2, "gap_slope_with_log_volume_eV": 0.01, "least_direct_gap_slope_with_log_volume_eV": 0.06, "log_moment_slope_with_log_volume": 0.07, "hydrostatic_bulk_modulus_GPa": 62.8}, "structure": {"cell": {"a": 5.749, "b": 6.198, "c": 9.673, "beta": 124.34}, "sites": [["Sr", "4e", 0.2888, 0.076, 0.7486], ["Cu", "2a", 0, 0, 0], ["O", "4e", 0.1268, 0.0327, 0.2347], ["O", "4e", 0.1985, 0.7245, 0.0463], ["O", "4e", 0.4434, 0.2374, 0.0648], ["H", "4e", 0.2707, 0.5777, 0.7998], ["H", "4e", 0.2864, 0.7258, -0.0156], ["H", "4e", 0.3174, 0.1651, 0.4748]], "relaxed_in": "r²SCAN", "starting_structure": "a measured one from the Crystallography Open Database"}, "ground_state": {"method": "r²SCAN", "program": "dft", "energy_above_hull_meV_per_atom": 0, "band_gap_eV": 1.97, "magnetic_order": "antiferromagnetic", "kind_of_order_is_decided_in_this_method": false}, "notes_on_the_results": {"notes": ["With 2% less and more volume (steps of 0.02 in ln V), and the shape and atoms relaxed, in the same magnetic order, the pressure changes by +1.32 and −1.19 GPa, which is a bulk modulus of 62.8 GPa. Each 1% of volume changes a by 0.43%, b by 0.19% and c by 0.32%, and the angles too.", "The r²SCAN gap changes by −1 meV when squeezed and by 0 meV when stretched, so dE/d ln V is 0.01 eV and dE/dP is −0.2 meV per GPa.", "The least direct gap changes by −1 meV when squeezed and by +1 meV when stretched, so its dE/d ln V is 0.06 eV and its dE/dP is −0.9 meV per GPa.", "The integral of the spin density's size, which is 0.08 μB per atom, changes by −0.14% when squeezed and by +0.13% when stretched, so d ln m/d ln V is 0.07.", "A slope of under 1 eV in the volume is within the method's error, so even its sign is unsure.", "The remaining notes are on the crystal's structure and ground state.", "The magnetic order is undecided, since the lowest states are too close to rank with confidence.", "The gap depends on the order: in r²SCAN and on the same k-points, another state, with a net moment of 1.0 μB per formula unit, has a gap that is 0.14 eV narrower.", "Without a U, the gap in r²SCAN of a compound with moments on an open d shell can be several times too narrow."]}, "run_times": {"this_property": ["r²SCAN relaxation in a fixed cell, 7 runs (30 atoms, 140 k-points, spin-polarised): from 43 s (2 steps) to 1.9 min (4 steps) on 16 vCPUs (AMD EPYC), summing to 7.8 min.", "r²SCAN single point with band energies, 3 runs (30 atoms, 140 k-points, spin-polarised): from 44 s (bands at 89 k-points) to 60 s (bands at 83 k-points) on 16 vCPUs (AMD EPYC), summing to 2.6 min.", "Together these used 2.8 vCPU-hours."]}}